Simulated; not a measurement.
{"material": "amorphous Nb₆₂Ti₂₀Si₇Te₁₁ oxide", "nominal_atomic_percent": {"Nb": 18.73, "O": 69.79, "Si": 2.11, "Te": 3.32, "Ti": 6.04}, "how_its_cells_were_made": "The learned potential PET-MAD-S 1.6 cooled 6 melts of about 99 atoms (starting temperature 2900 to 3800 K) at 65 to 83 K/ps, with its pressure corrected to DFT's, to 45% of their starting temperature, and then to 300 K in a few ps. VASP, in r²SCAN+rVV10 without spin, then relaxed each glass's atoms and volume at 0 K. Springs kept the hot anions from pairing. So fast a quench leaves more disorder than a real glass has, and the composition may really crystallise or unmix.", "cells": 6, "density": {"method": "The volume that VASP's r²SCAN+rVV10 gave after the learned potential's quench.", "known_error": "It was 4% from the measured density (root mean square) in 45 oxide glasses and dense films.", "g_per_cm3": 4.3}, "thermal_conductivity": {"method": "Calculated by the harmonic theory of Allen and Feldman, in r²SCAN+rVV10 without spin, by our plane-wave PAW DFT code. That relaxed each cell's atoms again at its volume, to 0.003 eV/Å, and found its force constants by perturbation theory, at 500 eV and Γ. They were interpolated to 4×4×4 wavevectors, with the long-ranged forces of the Born charges. A mode's diffusivity sums its couplings to the others by the heat flux, and we gave that sum's delta function a Gaussian's standard deviation of 1.1 to 1.2 meV, which is four spacings of the lower half of the modes. The modes have Bose–Einstein statistics, and the structure is frozen at every temperature. Anharmonicity, the long free paths of sound waves, any electrons' heat and a film's interfaces are left out.", "known_error": "It usually reads low, and it failed its check on films. For about 55 bulk oxide glasses at room temperature, it gave a median 0.8 of the measured value, and 0.65 to 1.1 for eight in ten. About a quarter of those were measured as diffusivities, which we multiplied by our own heat capacities. For 19 oxide and nitride films the median was 0.8 too, but that range was 0.5 to 1.6, and it predicted the changes between one laboratory's films no better than assuming none. In–Zn and In–Ga–Zn oxides read 0.45 to 0.75, and no oxide of Hf or Zr could be checked. Other temperatures are nearly unchecked, and the cold values can be much lower still, as Si₃N₄'s was at 100 K.", "numerical_tests": "In tests on three to fourteen oxide cells each, other k-points, a higher cutoff or HSE06 moved the value at 300 K by under 2%. Twice the atoms moved Al₂O₃'s by 2%, and SiO₂'s by −1 ± 8%. VASP's force constants, with our own sum, agreed within 3% in two cells.", "cautions": ["Some of these results are doubtful; see the notes after them."], "at_300_k_w_per_m_k": 0.785, "its_standard_error_over_the_cells": 0.03, "by_cell_at_300_k_w_per_m_k": {"1": 0.852, "2": 0.684, "3": 0.823, "4": 0.757, "5": 0.841, "6": 0.755}, "thermal_diffusivity_at_300_k_mm2_per_s": 0.363, "by_temperature_w_per_m_k": {"100 K": 0.398, "150 K": 0.547, "200 K": 0.653, "250 K": 0.729, "300 K": 0.785, "400 K": 0.858, "500 K": 0.901, "600 K": 0.927}, "notes_on_the_results": {"cautions": ["In cells 3 and 4, some interpolated modes away from Γ are imaginary, and are left out."]}}, "minimum_thermal_conductivity": {"method": "Cahill and Pohl's formula, for comparison, with the speeds of sound from Voigt's averages of VASP's r²SCAN+rVV10 elastic constants. For those a learned potential proposed how the ions follow a strain.", "known_error": "For about 75 oxides and nitrides, the value at 300 K was a median 1.0 times the measured one, and 0.7 to 1.6 for eight in ten. Such cells' Young's moduli average about a fifth under the measured ones, so the speeds are probably a tenth low.", "longitudinal_and_transverse_speeds_km_per_s": [4.7, 2.62], "at_300_k_w_per_m_k": 0.86, "at_high_temperature_w_per_m_k": 0.95}, "thermodynamics": {"method": "Our harmonic sums over the same r²SCAN+rVV10 modes of our DFT code, at constant volume.", "known_error": "They weren't checked against measurements. They leave out anharmonicity, expansion, the glass transition and the configurational entropy.", "heat_capacity_j_per_g_k": {"100 K": 0.206, "150 K": 0.311, "200 K": 0.393, "250 K": 0.455, "300 K": 0.501, "400 K": 0.563, "500 K": 0.6, "600 K": 0.623}, "vibrational_entropy_at_300_k_j_per_k_and_mole_of_atoms": 19.2, "zero_point_energy_mev_per_atom": 73.4}, "vibrations": {"method": "Our sums over the same harmonic r²SCAN+rVV10 modes and Allen–Feldman diffusivities of our DFT code, with the cells pooled. A participation ratio is 1 where all atoms share a mode's energy equally.", "known_error": "They weren't checked against measurements. In four cells of various glasses, VASP's wavenumbers agreed within about 5 cm⁻¹ (root mean square). So small a cell describes the lowest band poorly, and overstates a localised mode's participation ratio.", "columns": ["per cent of the modes", "their mean diffusivity in mm²/s", "per cent of the conductivity at 300 K", "their mean participation ratio at Γ", "per cent of the infrared intensity at Γ, by the Born charges of every cell"], "by_wavenumber_per_cm": {"0 to 100": [9.0, 0.604, 20.1, 0.29, 0.9], "100 to 200": [16.7, 0.427, 25.6, 0.43, 5.2], "200 to 300": [17.7, 0.373, 22.1, 0.45, 12.9], "300 to 400": [14.6, 0.291, 12.8, 0.41, 13.9], "400 to 500": [12.0, 0.226, 7.1, 0.3, 13.8], "500 to 600": [8.7, 0.24, 4.5, 0.23, 17.3], "600 to 700": [8.2, 0.253, 3.7, 0.24, 19.6], "700 to 800": [3.9, 0.321, 1.8, 0.22, 7.3], "800 to 900": [4.5, 0.313, 1.6, 0.22, 4.7], "900 to 1000": [3.7, 0.203, 0.7, 0.12, 3.1], "1000 to 1100": [1.1, 0.088, 0.1, 0.06, 1.2]}}, "dielectric_response": {"method": "Perturbation theory in r²SCAN+rVV10 by our DFT code, on a shifted 2×2×2 mesh, with the ions' part from the harmonic modes at Γ. One soft mode can dominate that part in a cell, so these are medians over every cell.", "known_error": "These weren't themselves checked against measurements. In 356 oxide cells both constants were a median 2% above those of a method in VASP, whose static constant erred by about 25% against measured oxides. That one was 1.6 to 1.8 times too high for five of nine films with much La or Zr, and only 0.4 to 0.6 of the four highest measured constants, those of Nb₂O₅, SrTa₂O₆, LaLuO₃ and a bismuth borate.", "electronic_dielectric_constant": 4.65, "static_dielectric_constant": 24.2, "mean_born_charges_e": {"Nb": 6.26, "O": -2.48, "Si": 4.37, "Te": 4.53, "Ti": 5.26}}, "run_times": ["r²SCAN+rVV10 relaxation, perturbation theory with a field and Allen–Feldman sums in our DFT code, 6 runs (96 to 103 atoms): 489 to 667 s each on 16 vCPUs (AMD EPYC)."]}